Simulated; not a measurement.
{"formula": "Ac3TaO7", "space_group": "Cmcm", "property": "refractive index and optical absorption", "method": {"name": "r²SCAN by independent particles, moved to HSE06's gap, without excitons, local fields, phonons or spin–orbit coupling", "program": "dft", "known_error": "In our tests on 54 crystals with direct gaps over 1.2 eV, it missed the refractive index measured below the gap by 3% on average, while Abbe numbers were about a quarter too high, and absorption near the edge was often only half the measured."}, "notes": ["The onsets share the error of HSE06's gap. In our tests on 35 oxides of early transition metals to which it gave over 4 eV, HSE06's gap was always wider than the measured one, mostly an edge of absorption, by 1.0 eV on average.", "Coordinates of k are in the reciprocal axes of the conventional cell.", "The remaining notes are on the crystal's structure and ground state.", "In a wide-gap oxide of Ti, V, Nb, Ta, Mo or W, the gap in r²SCAN is typically 0 to 15% below the measured edge of absorption, by our tests.", "With spin–orbit coupling a gap in r²SCAN is usually too narrow, so it needn't be nearer the real one than the gap without."], "caution": "Some of these results are doubtful; see the notes after them.", "values": {"refractive_index_at_long_wavelengths": 2.01, "electronic_permittivity": 4.05, "refractive_index_at_589_nm": 2.05, "refractive_index_at_589_nm_by_polarisation": {"along a": 2.07, "along b": 2.05, "along c": 2.04}, "birefringence_at_long_wavelengths": 0.028, "birefringence_at_589_nm": 0.03, "abbe_number": 38, "onset_of_direct_absorption_at_1_per_μm_eV": 5.31, "onset_above_band_gap_eV": 0.27, "onset_of_direct_absorption_at_10_per_μm_eV": 5.53, "direct_absorption_at_589_nm_per_μm": 0, "efficiency_of_an_ideal_solar_cell_0.5_μm_thick_by_direct_absorption_percent": 0.0}, "structure": {"cell": {"a": 11.592, "b": 7.77, "c": 7.941}, "sites": [["Ac", "4a", 0, 0, 0], ["Ac", "8g", 0.2248, 0.3046, 0.25], ["Ta", "4b", 0, 0.5, 0], ["O", "4c", 0, 0.4411, 0.25], ["O", "8g", 0.1298, 0.0279, 0.25], ["O", "16h", 0.1212, 0.3203, 0.5334]], "relaxed_in": "r²SCAN", "starting_structure": "a calculated one from the Alexandria database"}, "ground_state": {"method": "r²SCAN", "program": "dft", "energy_above_hull_meV_per_atom": 0, "magnetic_order": "none"}, "notes_on_the_results": {"notes": ["Every transition is moved up by 1.02 eV, which makes the least direct gap 5.12 eV, as in HSE06. The band gap in HSE06 is 5.04 eV, and without phonons nothing is absorbed between the two.", "The transition across r²SCAN's least direct gap, at a point near k = (0.71, 0, 0), is forbidden or nearly so: its Kane energy 2|p|²/m is under 0.01 eV. The first transition at that point whose mean Kane energy is 1 eV or more lies 1.14 eV higher.", "The polarisations' onsets lie close together: their spread, from where one reaches 1 per μm to where all do, is 0.01 eV.", "Up to 12 eV, the mean ε₂, smoothed by 0.1 eV, has a peak of 4.5 at 6.7 eV.", "Spin–orbit coupling, which is left out, narrows the least direct gap by 0.17 eV, and may move the onsets by as much.", "The remaining notes are on the crystal's structure and ground state.", "Learned potentials relaxed some other structures of this formula and put them higher, and DFT didn't calculate them, so one may still be lower."]}, "run_times": {"this_property": ["HSE06 single point with band energies (22 atoms, 3×3×3 k-mesh, bands at 6 k-points): 39 s on 32 vCPUs (Intel Xeon).", "r²SCAN single point with independent-particle optics, 2 runs (22 atoms, 48 k-points): 85 s (1 k-point for the optics, 123 empty bands) and 25 min (155 empty bands, k·p interpolation between the k-points) on 4 vCPUs (Intel Xeon).", "Together these used 2.1 vCPU-hours."]}}